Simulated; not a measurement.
{"formula": "BeSnAsP", "space_group": "Cc", "property": "elastic stiffness", "method": {"name": "r²SCAN, from the stresses under strains of about 1% with the atoms relaxed, at 0 K", "program": "dft", "known_error": "In our tests of r²SCAN on semiconductors and insulators without moments, the bulk modulus was typically 6% from the measured one (167 crystals), and the shear modulus 4%, mostly too high (57)."}, "notes": ["The constants are the independent ones, in Voigt's notation, with x along a and y in the plane of a and b.", "The first three moduli are a polycrystal's, as Hill's means of Reuss's and Voigt's bounds, and they give the sound speeds and the Debye temperature. The hydrostatic bulk modulus is a single crystal's, in the limit of zero pressure. The minimum conductivity is Cahill's estimate of what vibrations alone would carry in the same solid fully disordered, at high temperature, and isn't the crystal's.", "An elastically stable crystal can still have unstable vibrations.", "The values leave out spin–orbit coupling."], "values": {"bulk_modulus_GPa": 73.2, "shear_modulus_GPa": 50.8, "young_modulus_GPa": 124, "poisson_ratio": 0.22, "elastically_stable": true, "elastic_constants_GPa": {"C11": 150, "C12": 22.1, "C13": 48.0, "C22": 150, "C23": 47.8, "C33": 122, "C44": 61.9, "C55": 62.1, "C66": 36.4, "C15": -0.8, "C25": 0.8, "C35": -0.3, "C46": 0.2}, "density_g_per_cm3": 4.61, "hydrostatic_bulk_modulus_GPa": 73.2, "bulk_modulus_bounds_GPa": [73.2, 73.2], "shear_modulus_bounds_GPa": [49.1, 52.4], "universal_anisotropy_index": 0.34, "bulk_over_shear_modulus": 1.44, "young_moduli_along_x_y_z_GPa": [132, 132, 95.7], "linear_compressibilities_along_x_y_z_per_TPa": [4.5, 4.51, 4.65], "longitudinal_sound_speed_km_per_s": 5.53, "transverse_sound_speed_km_per_s": 3.32, "mean_sound_speed_km_per_s": 3.67, "debye_temperature_K": 396, "minimum_lattice_thermal_conductivity_W_per_m_K": 0.89}, "structure": {"cell": {"a": 7.8, "b": 7.793, "c": 6.754, "beta": 125}, "sites": [["Be", "4a", 0, 0.1161, 0], ["Sn", "4a", 0.0118, 0.3711, 0.4994], ["As", "4a", 0.354, 0.152, 0.2493], ["P", "4a", 0.406, 0.4002, 0.7498]], "relaxed_in": "r²SCAN", "starting_structure": "a calculated one from the Open Quantum Materials Database"}, "ground_state": {"method": "r²SCAN", "program": "dft", "energy_above_hull_meV_per_atom": 5, "magnetic_order": "none"}, "notes_on_the_results": {"notes": ["The remaining notes are on the crystal's structure and ground state.", "At its size, the gap in r²SCAN is typically 20 to 40% too narrow, by our tests, and can be under half the real one."]}, "run_times": {"this_property": ["r²SCAN relaxation in a fixed cell for the elastic constants, 8 runs (8 atoms, 120 k-points): from 6 s to 18 s (both of those: 4 steps) on 16 vCPUs, summing to 1.7 min."]}}